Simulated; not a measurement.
{"series": "A film of tetragonal (P4mm) PbZr₀.₅Ti₀.₅O₃ (001), 17 cation planes thick, at the polar bulk's lattice, between Al(001) electrodes", "what_changes": "the film's endings", "about": "These values are gathered from the members' own records, and the series may have further members that aren't given here. A pair of members is compared in the methods that have both. The methods disagree on it if two put it in opposite orders, each by more than any stated margin, and it's otherwise too close to tell if one is within that margin. Signs are counted likewise. A percentage is null where the mean size is within the margin. Agreement between methods doesn't show that they're right.", "quantities": [{"quantity": "the electron barrier at the top electrode, with the polarisation pointing towards it, with HSE06's band edges, in eV", "methods_and_checks": ["Each is a shorted, periodic stack at 0 K, relaxed in r²SCAN+rVV10 in VASP from one domain, with interfaces that the learned potential PET-MAD proposed. The other methods are single points on that structure. The electrodes are strained onto the film, by amounts and in cells that can differ between members. An alloy is one ordered arrangement. A stack with an electrode of pure Fe, Co or Ni has collinear spin, and any other has no spin, even if it's magnetic. A barrier is the distance from the Fermi level to the film's band edge, extrapolated to its outermost cations along the straight line of the electrostatic potential at its middle's atoms, whose slope is the field. In a polar (001) fluorite that line is fitted with a tail from each face, which falls to 31% a plane, so its field is the one that the middle would have without the faces' distortions. The values with HSE06's edges are r²SCAN+rVV10's, moved by HSE06's shift of the edge in the film's bulk, so for one bulk their changes are r²SCAN+rVV10's own. These ideal interfaces miss our marks against measured ones, which are rough, oxidised and full of defects. Our 52 barriers with HSE06's edges are a mean of 0.6 eV (28%) off, counting three that we couldn't calculate as wholly wrong, and their changes between electrodes 0.47 eV (94%), with 71% of signs right. In GaN the Fermi level always came out too near the valence band, by up to 1.2 eV. In our own tests, HSE06 in the whole stack differed from its edges alone by a mean of 0.15 eV, and by up to 0.7 (25%). An electrode twice as thick moved two stacks' barriers by up to 0.07 eV (3%), and Quantum ESPRESSO matched VASP's PBEsol barriers to a mean of 0.01 eV (under 1%). Faces of nearly the same energy can have very different barriers, and the search can miss a lower one. Between HfO₂, Hf₀.₅Zr₀.₅O₂ and ZrO₂ on one electrode, beyond the usual shift between those films, 30% of the barriers differed by over 0.25 eV (14% of their mean), and the worst by 2.5 eV, which can reverse the change on switching. So such a difference may come from the face that was found, and not from the film or electrode."], "members": [{"member": "ending in (Zr,Ti)O₂", "note": "It has doubts on the k-mesh. ", "HSE06's edges on r²SCAN+rVV10's line-up": 0.97}, {"member": "ending in PbO", "note": "Symmetry holds its faces, which may be at a saddle point. It has doubts on a distorted electrode and a band edge that may pin a lower method.", "HSE06's edges on r²SCAN+rVV10's line-up": 0.75}]}, {"quantity": "the electron barrier at the top electrode, with the polarisation pointing towards it, in eV", "methods_and_checks": ["Each is a shorted, periodic stack at 0 K, relaxed in r²SCAN+rVV10 in VASP from one domain, with interfaces that the learned potential PET-MAD proposed. The other methods are single points on that structure. The electrodes are strained onto the film, by amounts and in cells that can differ between members. An alloy is one ordered arrangement. A stack with an electrode of pure Fe, Co or Ni has collinear spin, and any other has no spin, even if it's magnetic. A barrier is the distance from the Fermi level to the film's band edge, extrapolated to its outermost cations along the straight line of the electrostatic potential at its middle's atoms, whose slope is the field. In a polar (001) fluorite that line is fitted with a tail from each face, which falls to 31% a plane, so its field is the one that the middle would have without the faces' distortions. These ideal interfaces miss our marks against measured ones, which are rough, oxidised and full of defects. Our 52 barriers with HSE06's edges are a mean of 0.6 eV (28%) off, counting three that we couldn't calculate as wholly wrong, and their changes between electrodes 0.47 eV (94%), with 71% of signs right. In GaN the Fermi level always came out too near the valence band, by up to 1.2 eV. In our own tests, HSE06 in the whole stack differed from its edges alone by a mean of 0.15 eV, and by up to 0.7 (25%). An electrode twice as thick moved two stacks' barriers by up to 0.07 eV (3%), and Quantum ESPRESSO matched VASP's PBEsol barriers to a mean of 0.01 eV (under 1%). Faces of nearly the same energy can have very different barriers, and the search can miss a lower one. Between HfO₂, Hf₀.₅Zr₀.₅O₂ and ZrO₂ on one electrode, beyond the usual shift between those films, 30% of the barriers differed by over 0.25 eV (14% of their mean), and the worst by 2.5 eV, which can reverse the change on switching. So such a difference may come from the face that was found, and not from the film or electrode."], "members": [{"member": "ending in (Zr,Ti)O₂", "note": "It has doubts on the k-mesh. ", "PBEsol": 0.47, "LDA": 0.41, "RPBE": 0.53}, {"member": "ending in PbO", "note": "Symmetry holds its faces, which may be at a saddle point. It has doubts on a distorted electrode and a band edge that may pin a lower method.", "r²SCAN+rVV10": 0.45, "PBEsol": 0.31, "LDA": 0.26, "RPBE": 0.32, "TASK": 0.54}]}, {"quantity": "the electron barrier at the top electrode, with the polarisation pointing away from it, with HSE06's band edges, in eV", "methods_and_checks": ["Each is a shorted, periodic stack at 0 K, relaxed in r²SCAN+rVV10 in VASP from one domain, with interfaces that the learned potential PET-MAD proposed. The other methods are single points on that structure. The electrodes are strained onto the film, by amounts and in cells that can differ between members. An alloy is one ordered arrangement. A stack with an electrode of pure Fe, Co or Ni has collinear spin, and any other has no spin, even if it's magnetic. A barrier is the distance from the Fermi level to the film's band edge, extrapolated to its outermost cations along the straight line of the electrostatic potential at its middle's atoms, whose slope is the field. In a polar (001) fluorite that line is fitted with a tail from each face, which falls to 31% a plane, so its field is the one that the middle would have without the faces' distortions. The values with HSE06's edges are r²SCAN+rVV10's, moved by HSE06's shift of the edge in the film's bulk, so for one bulk their changes are r²SCAN+rVV10's own. These ideal interfaces miss our marks against measured ones, which are rough, oxidised and full of defects. Our 52 barriers with HSE06's edges are a mean of 0.6 eV (28%) off, counting three that we couldn't calculate as wholly wrong, and their changes between electrodes 0.47 eV (94%), with 71% of signs right. In GaN the Fermi level always came out too near the valence band, by up to 1.2 eV. In our own tests, HSE06 in the whole stack differed from its edges alone by a mean of 0.15 eV, and by up to 0.7 (25%). An electrode twice as thick moved two stacks' barriers by up to 0.07 eV (3%), and Quantum ESPRESSO matched VASP's PBEsol barriers to a mean of 0.01 eV (under 1%). Faces of nearly the same energy can have very different barriers, and the search can miss a lower one. Between HfO₂, Hf₀.₅Zr₀.₅O₂ and ZrO₂ on one electrode, beyond the usual shift between those films, 30% of the barriers differed by over 0.25 eV (14% of their mean), and the worst by 2.5 eV, which can reverse the change on switching. So such a difference may come from the face that was found, and not from the film or electrode."], "members": [{"member": "ending in (Zr,Ti)O₂", "note": "It has doubts on the k-mesh. "}, {"member": "ending in PbO", "note": "Symmetry holds its faces, which may be at a saddle point. It has doubts on a distorted electrode and a band edge that may pin a lower method.", "HSE06's edges on r²SCAN+rVV10's line-up": 1.46}]}, {"quantity": "the electron barrier at the top electrode, with the polarisation pointing away from it, in eV", "methods_and_checks": ["Each is a shorted, periodic stack at 0 K, relaxed in r²SCAN+rVV10 in VASP from one domain, with interfaces that the learned potential PET-MAD proposed. The other methods are single points on that structure. The electrodes are strained onto the film, by amounts and in cells that can differ between members. An alloy is one ordered arrangement. A stack with an electrode of pure Fe, Co or Ni has collinear spin, and any other has no spin, even if it's magnetic. A barrier is the distance from the Fermi level to the film's band edge, extrapolated to its outermost cations along the straight line of the electrostatic potential at its middle's atoms, whose slope is the field. In a polar (001) fluorite that line is fitted with a tail from each face, which falls to 31% a plane, so its field is the one that the middle would have without the faces' distortions. These ideal interfaces miss our marks against measured ones, which are rough, oxidised and full of defects. Our 52 barriers with HSE06's edges are a mean of 0.6 eV (28%) off, counting three that we couldn't calculate as wholly wrong, and their changes between electrodes 0.47 eV (94%), with 71% of signs right. In GaN the Fermi level always came out too near the valence band, by up to 1.2 eV. In our own tests, HSE06 in the whole stack differed from its edges alone by a mean of 0.15 eV, and by up to 0.7 (25%). An electrode twice as thick moved two stacks' barriers by up to 0.07 eV (3%), and Quantum ESPRESSO matched VASP's PBEsol barriers to a mean of 0.01 eV (under 1%). Faces of nearly the same energy can have very different barriers, and the search can miss a lower one. Between HfO₂, Hf₀.₅Zr₀.₅O₂ and ZrO₂ on one electrode, beyond the usual shift between those films, 30% of the barriers differed by over 0.25 eV (14% of their mean), and the worst by 2.5 eV, which can reverse the change on switching. So such a difference may come from the face that was found, and not from the film or electrode."], "members": [{"member": "ending in (Zr,Ti)O₂", "note": "It has doubts on the k-mesh. ", "r²SCAN+rVV10": -0.22, "PBEsol": -0.2, "LDA": -0.19, "RPBE": -0.2, "TASK": -0.26}, {"member": "ending in PbO", "note": "Symmetry holds its faces, which may be at a saddle point. It has doubts on a distorted electrode and a band edge that may pin a lower method.", "r²SCAN+rVV10": 1.16, "PBEsol": 0.94, "LDA": 0.86, "RPBE": 1.02, "TASK": 1.41}], "agreement": {"margin": 0.05, "all methods": {"on_each_member's_sign": {"agree": 2, "disagree": 0}, "on_each_pair's_order": {"agree": 1, "disagree": 0}}, "PBEsol against r²SCAN+rVV10": {"on_each_member's_sign": {"agree": 2, "disagree": 0}, "on_each_pair's_order": {"agree": 1, "disagree": 0}, "mean_difference": -0.1, "mean_absolute_difference_as_percent_of_the_mean_size": 17.4, "mean_absolute_difference_in_changes_between_members_as_percent_of_their_mean_size": 17.4}, "LDA against r²SCAN+rVV10": {"on_each_member's_sign": {"agree": 2, "disagree": 0}, "on_each_pair's_order": {"agree": 1, "disagree": 0}, "mean_difference": -0.135, "mean_absolute_difference_as_percent_of_the_mean_size": 23.9, "mean_absolute_difference_in_changes_between_members_as_percent_of_their_mean_size": 23.9}, "RPBE against r²SCAN+rVV10": {"on_each_member's_sign": {"agree": 2, "disagree": 0}, "on_each_pair's_order": {"agree": 1, "disagree": 0}, "mean_difference": -0.06, "mean_absolute_difference_as_percent_of_the_mean_size": 11.6, "mean_absolute_difference_in_changes_between_members_as_percent_of_their_mean_size": 11.6}, "TASK against r²SCAN+rVV10": {"on_each_member's_sign": {"agree": 2, "disagree": 0}, "on_each_pair's_order": {"agree": 1, "disagree": 0}, "mean_difference": 0.105, "mean_absolute_difference_as_percent_of_the_mean_size": 21.0, "mean_absolute_difference_in_changes_between_members_as_percent_of_their_mean_size": 21.0}}}, {"quantity": "the upward polarisation in the film's middle, as a share of the bulk's at the same strain, after relaxing from the upward state", "methods_and_checks": ["Each is a shorted, periodic stack at 0 K, relaxed in r²SCAN+rVV10 in VASP from one domain, with interfaces that the learned potential PET-MAD proposed. The other methods are single points on that structure. The electrodes are strained onto the film, by amounts and in cells that can differ between members. An alloy is one ordered arrangement. A stack with an electrode of pure Fe, Co or Ni has collinear spin, and any other has no spin, even if it's magnetic. The barriers' changes on switching also miss our mark. Eight are a mean of 0.7 eV (130%) from measured ones, which is worse than guessing no change. SrRuO₃'s screening length on BaTiO₃ is 2.1 and 3.4 times two measured ones. An electrode twice as thick moved two stacks' changes by 0.05 eV (14 and 10%). Faces of nearly the same energy can have very different barriers, and the search can miss a lower one. Between HfO₂, Hf₀.₅Zr₀.₅O₂ and ZrO₂ on one electrode, beyond the usual shift between those films, 30% of the barriers differed by over 0.25 eV (14% of their mean), and the worst by 2.5 eV, which can reverse the change on switching. So such a difference may come from the face that was found, and not from the film or electrode."], "members": [{"member": "ending in (Zr,Ti)O₂", "note": "It has doubts on the k-mesh. ", "r²SCAN+rVV10": 1.07}, {"member": "ending in PbO", "note": "Symmetry holds its faces, which may be at a saddle point. It has doubts on a distorted electrode and a band edge that may pin a lower method.", "r²SCAN+rVV10": 0.94}]}, {"quantity": "the top electrode's electron barrier with the polarisation pointing away from it, less that with it pointing towards it, in eV", "methods_and_checks": ["Each is a shorted, periodic stack at 0 K, relaxed in r²SCAN+rVV10 in VASP from one domain, with interfaces that the learned potential PET-MAD proposed. The other methods are single points on that structure. The electrodes are strained onto the film, by amounts and in cells that can differ between members. An alloy is one ordered arrangement. A stack with an electrode of pure Fe, Co or Ni has collinear spin, and any other has no spin, even if it's magnetic. A barrier is the distance from the Fermi level to the film's band edge, extrapolated to its outermost cations along the straight line of the electrostatic potential at its middle's atoms, whose slope is the field. In a polar (001) fluorite that line is fitted with a tail from each face, which falls to 31% a plane, so its field is the one that the middle would have without the faces' distortions. A cubic electrode on a perovskite starts from one registry in both polarities, and otherwise each polarity has its own lowest interfaces. A change in their bonding can outweigh the imperfect screening, and reverse the sign. The barriers' changes on switching also miss our mark. Eight are a mean of 0.7 eV (130%) from measured ones, which is worse than guessing no change. SrRuO₃'s screening length on BaTiO₃ is 2.1 and 3.4 times two measured ones. An electrode twice as thick moved two stacks' changes by 0.05 eV (14 and 10%). Faces of nearly the same energy can have very different barriers, and the search can miss a lower one. Between HfO₂, Hf₀.₅Zr₀.₅O₂ and ZrO₂ on one electrode, beyond the usual shift between those films, 30% of the barriers differed by over 0.25 eV (14% of their mean), and the worst by 2.5 eV, which can reverse the change on switching. So such a difference may come from the face that was found, and not from the film or electrode."]}, {"quantity": "the top electrode's effective screening length, in Å", "methods_and_checks": ["Each is a shorted, periodic stack at 0 K, relaxed in r²SCAN+rVV10 in VASP from one domain, with interfaces that the learned potential PET-MAD proposed. The other methods are single points on that structure. The electrodes are strained onto the film, by amounts and in cells that can differ between members. An alloy is one ordered arrangement. A stack with an electrode of pure Fe, Co or Ni has collinear spin, and any other has no spin, even if it's magnetic. A barrier is the distance from the Fermi level to the film's band edge, extrapolated to its outermost cations along the straight line of the electrostatic potential at its middle's atoms, whose slope is the field. In a polar (001) fluorite that line is fitted with a tail from each face, which falls to 31% a plane, so its field is the one that the middle would have without the faces' distortions. The effective screening length is ε₀ times the barrier's change on switching, over the displacement field's. A cubic electrode on a perovskite starts from one registry in both polarities, and otherwise each polarity has its own lowest interfaces. A change in their bonding can outweigh the imperfect screening, and reverse the sign. The barriers' changes on switching also miss our mark. Eight are a mean of 0.7 eV (130%) from measured ones, which is worse than guessing no change. SrRuO₃'s screening length on BaTiO₃ is 2.1 and 3.4 times two measured ones. An electrode twice as thick moved two stacks' changes by 0.05 eV (14 and 10%). Faces of nearly the same energy can have very different barriers, and the search can miss a lower one. Between HfO₂, Hf₀.₅Zr₀.₅O₂ and ZrO₂ on one electrode, beyond the usual shift between those films, 30% of the barriers differed by over 0.25 eV (14% of their mean), and the worst by 2.5 eV, which can reverse the change on switching. So such a difference may come from the face that was found, and not from the film or electrode."]}, {"quantity": "the field along the polarisation, in MV/cm", "methods_and_checks": ["Each is a shorted, periodic stack at 0 K, relaxed in r²SCAN+rVV10 in VASP from one domain, with interfaces that the learned potential PET-MAD proposed. The other methods are single points on that structure. The electrodes are strained onto the film, by amounts and in cells that can differ between members. An alloy is one ordered arrangement. A stack with an electrode of pure Fe, Co or Ni has collinear spin, and any other has no spin, even if it's magnetic. A barrier is the distance from the Fermi level to the film's band edge, extrapolated to its outermost cations along the straight line of the electrostatic potential at its middle's atoms, whose slope is the field. In a polar (001) fluorite that line is fitted with a tail from each face, which falls to 31% a plane, so its field is the one that the middle would have without the faces' distortions. A cubic electrode on a perovskite starts from one registry in both polarities, and otherwise each polarity has its own lowest interfaces. A change in their bonding can outweigh the imperfect screening, and reverse the sign. The barriers' changes on switching also miss our mark. Eight are a mean of 0.7 eV (130%) from measured ones, which is worse than guessing no change. SrRuO₃'s screening length on BaTiO₃ is 2.1 and 3.4 times two measured ones. An electrode twice as thick moved two stacks' changes by 0.05 eV (14 and 10%). Faces of nearly the same energy can have very different barriers, and the search can miss a lower one. Between HfO₂, Hf₀.₅Zr₀.₅O₂ and ZrO₂ on one electrode, beyond the usual shift between those films, 30% of the barriers differed by over 0.25 eV (14% of their mean), and the worst by 2.5 eV, which can reverse the change on switching. So such a difference may come from the face that was found, and not from the film or electrode."]}]}